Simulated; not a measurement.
{"formula": "Ce2Hf2O5S2", "space_group": "I4/mmm", "property": "Bader charges", "method": {"name": "r²SCAN, with Bader's analysis of the density", "program": "our DFT code", "known_error": "In our tests on over 100 crystals, our DFT code's and VASP's mean charges of an element differed by 0.01 e in the median, and by about 0.3 e at most, in perchlorates, where our DFT code's match a calculation with all the electrons."}, "notes": ["Sites are numbered by element in the order of the structure's list, and are given only where an element's atoms differ by 0.05 e or more.", "A Bader charge is not an oxidation state: in a salt it's usually smaller, and in an alloy it also counts how the atoms share the space.", "Our own script averages the atoms' charges, and gives any maximum of the density on a bond between two like atoms of a non-metal or metalloid to those atoms.", "The values leave out spin–orbit coupling.", "The remaining notes are on the crystal's structure and ground state.", "r²SCAN leaves the 4f electron of trivalent Ce at the Fermi level, which can make an insulator a metal. A partly filled 4f shell has several states in r²SCAN, and a calculation can end in one that is up to 0.1 eV per atom above the lowest.", "Beside the open 4f shell of trivalent Ce, Eu or Yb, the gap in r²SCAN usually opens at the 4f levels, and was 4 to 8 times too narrow in our tests on five oxides.", "r²SCAN can choose the wrong magnetic order, or give one to a crystal that really has none."], "values": {"mean_charges_e": {"Ce": 2.01, "Hf": 2.68, "O": -1.36, "S": -1.28}, "charges_of_unlike_sites_e": {"O1": -1.3, "O2": -1.38}, "mean_basin_volumes_Å3": {"Ce": 17.7, "Hf": 10.9, "O": 16.1, "S": 25.1}}, "structure": {"cell": {"a": 3.999, "c": 24.042}, "sites": [["Ce", "4e", 0, 0, 0.3293], ["Hf", "4e", 0, 0, 0.0805], ["O", "2a", 0, 0, 0], ["O", "8g", 0, 0.5, 0.1029], ["S", "4e", 0, 0, 0.2046]], "relaxed_in": "r²SCAN", "starting_structure": "a calculated one from the Alexandria database"}, "ground_state": {"method": "r²SCAN", "program": "our DFT code", "energy_above_hull_meV_per_atom": 0, "magnetic_order": "ferromagnetic", "kind_of_order_is_decided_in_this_method": false}, "notes_on_the_results": {"notes": ["The basins leave out 2% of the cell, where the density is under 0.001 electrons per bohr³."]}, "run_times": {"this_property": ["Our DFT code, r²SCAN single point with Bader charges (11 atoms, 200 k-points, spin-polarised): 5.7 min on 4 vCPUs (Intel Xeon)."]}}